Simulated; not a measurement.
{"formula": "V3S4", "space_group": "P6_3/m", "property": "effective masses", "method": {"name": "HSE06 without spin–orbit coupling or phonons, as the bare bands' conductivity masses, averaged over each edge's carriers at 300 K", "program": "dft"}, "notes": ["Holes at 300 K, from the DFT code's levels in HSE06, without spin–orbit coupling, which isn't set up here for magnets. The sums are on a k-mesh of 384 points, which is filled where there are carriers. HSE06's levels were found at 330 distinct points, and give a gap of 1.09 eV.", "HSE06 can open a false gap in a magnetic chalcogenide, pnictide or intermetallic compound of V, Cr, Fe, Co or Ni that is really a metal, or make a real gap far too wide: in one of our tests three times the measured one.", "The remaining notes are on the crystal's structure and ground state.", "A real form can lie above another if it is made at high pressure or temperature. DFT can also misrank two forms, as r²SCAN puts rutile above anatase, and hcp Co above bcc.", "r²SCAN can give a metal moments that are too large, or that the real one lacks, and can choose the wrong order.", "r²SCAN's large moments on V made several metals' volumes over 5% too large in our tests."], "caution": "Some of these results are doubtful; see the notes after them.", "structure": {"cell": {"a": 9.297, "c": 3.442}, "sites": [["V", "6h", 0.4857, 0.1306, 0.25], ["S", "2c", "1/3", "2/3", 0.25], ["S", "6h", 0.3551, 0.3091, 0.25]], "relaxed_in": "r²SCAN", "starting_structure": "a measured one from the Crystallography Open Database"}, "values": {"electron_mass_mₑ": 2.8, "electron_mass_in_the_lightest_direction_mₑ": 1.9, "electron_mass_in_the_heaviest_direction_mₑ": 3.5, "electron_density_of_states_mass_mₑ": 3.3, "effective_density_of_conduction_states_at_300_K_per_cm3": 1.5e+20, "hole_mass_mₑ": 3.6, "hole_mass_in_the_lightest_direction_mₑ": 3.3, "hole_mass_in_the_heaviest_direction_mₑ": 4.3, "hole_density_of_states_mass_mₑ": 5.9, "effective_density_of_valence_states_at_300_K_per_cm3": 3.6e+20}, "ground_state": {"method": "r²SCAN", "program": "dft", "energy_above_hull_meV_per_atom": 47, "magnetic_order": "antiferromagnetic"}, "notes_on_the_results": {"notes": ["Electrons at 300 K, from the DFT code's levels in HSE06, without spin–orbit coupling, which isn't set up here for magnets. The sums are on a k-mesh of 480 points, which is filled where there are carriers. HSE06's levels were found at 355 distinct points, and give a gap of 1.09 eV.", "Over all their valleys, the conductivity mass is 3.53 mₑ in the ab plane and 1.95 along c, with a harmonic mean of 2.78. The density-of-states mass is 3.28 mₑ, and so the complexity factor is 1.3, which is that mass over the conductivity mass's harmonic mean in all three directions, both unrounded, to the power 3/2. Among the calculated states within 0.1 eV of the edge, the next band of its spin lies at least 0.37 eV higher at the same wavevector.", "The magnetic cell is twice as large as the crystal's primitive cell. That folds the bands, so the next band can be the same one, brought from another wavevector.", "In these bands the largest site moment is 1.88 μB, against r²SCAN's 1.71 μB. The masses are averaged over any magnetic domains, with the moments held in their order, which a real crystal may have lost at 300 K.", "Over all their valleys, the conductivity mass is 3.33 mₑ in the ab plane and 4.29 along c, with a harmonic mean of 3.60. The density-of-states mass is 5.88 mₑ, and so the complexity factor is 2.1, which is that mass over the conductivity mass's harmonic mean in all three directions, both unrounded, to the power 3/2. Somewhere among the calculated states within 0.1 eV of the edge, the band meets the next of its spin.", "Real carriers in bands so narrow often hop as small polarons, which are left out.", "The remaining notes are on the crystal's structure and ground state.", "Its volume ends 8% larger than in the measured structure from which it began, which is beyond the usual error.", "The crystal lies 47 meV per atom above another structure of this formula, a measured one (COD 1537894) in space group C2/m.", "A non-collinear magnetic order, of which none was calculated, is likely to be lower.", "In its magnetic order, a distortion strains the crystal by up to 0.8% and shifts atoms by up to 0.04 Å, which is averaged out in the structure that is given.", "The ground state's bands, in r²SCAN, touch or overlap only slightly, and that functional can close a real gap."], "on_the_method": {"known_error": "We have no test on magnets or on bands so narrow, and in our tests on 15 crystals without moments and with gaps over 1 eV, HSE06's electron masses were typically 10% from the measured ones, while holes' are less sure."}}, "run_times": {"this_property": ["HSE06 single point with band energies, 92 runs (28 atoms, 24 k-points, spin-polarised): from 7.4 min (bands at 3 k-points) to 37 min (bands at 8 k-points) on 32 vCPUs, summing to 17 h."]}}